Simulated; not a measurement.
{"formula": "TiRuIrGa", "space_group": "F-43m", "property": "Bader charges", "method": {"name": "r²SCAN, with Bader's analysis of the density", "program": "our DFT code", "known_error": "In our tests on over 100 crystals, our DFT code's and VASP's mean charges of an element differed by 0.01 e in the median, and by about 0.3 e at most, in perchlorates, where our DFT code's match a calculation with all the electrons."}, "notes": ["A Bader charge is not an oxidation state: in a salt it's usually smaller, and in an alloy it also counts how the atoms share the space.", "Our own script averages the atoms' charges, and gives any maximum of the density on a bond between two like atoms of a non-metal or metalloid to those atoms.", "The values leave out spin–orbit coupling.", "The remaining notes are on the crystal's structure and ground state.", "The ground state's two gaps alone don't show whether spin–orbit coupling has inverted the bands.", "In an intermetallic compound, boride, carbide or silicide of a transition metal, the gap in r²SCAN can be too wide as well as too narrow."], "structure": {"cell": {"a": 6.073}, "sites": [["Ti", "4a", 0, 0, 0], ["Ru", "4c", 0.25, 0.25, 0.25], ["Ir", "4d", 0.75, 0.75, 0.75], ["Ga", "4b", 0.5, 0.5, 0.5]], "relaxed_in": "r²SCAN", "starting_structure": "a calculated one from the Open Quantum Materials Database"}, "values": {"mean_charges_e": {"Ti": 1.55, "Ru": -0.68, "Ir": -1.41, "Ga": 0.55}, "mean_basin_volumes_Å3": {"Ti": 8.6, "Ru": 16.7, "Ir": 19.8, "Ga": 10.9}}, "ground_state": {"method": "r²SCAN", "program": "our DFT code", "energy_above_hull_meV_per_atom": 0, "magnetic_order": "none"}, "run_times": {"this_property": ["Our DFT code, r²SCAN single point with Bader charges (4 atoms, 16×16×16 k-mesh): 13 s on 4 vCPUs (AMD EPYC)."]}}